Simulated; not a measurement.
{"formula": "C4H3KO4", "space_group": "Pbcm", "property": "spin–orbit splittings at the band edges", "method": {"name": "r²SCAN with spin–orbit coupling", "program": "dft", "known_error": "In our tests on 11 semiconductors with no atom heavier than tellurium, r²SCAN's split-off energies were typically 5% under the measured ones (in Carrier and Wei, arXiv:cond-mat/0403409), while its gaps are usually too narrow, and its spin splittings have had only one test against measurement (Sakano et al., arXiv:1205.3005)."}, "notes": ["The bands, and so the gap, were made self-consistent with spin–orbit coupling, with no atom moved.", "The crystal has an inversion, which with time reversal keeps every level twofold, so no band's spins are split.", "Coordinates of k are in the reciprocal axes of the conventional cell.", "The remaining notes are on the crystal's structure and ground state.", "The gap in r²SCAN+rVV10 is typically 20 to 30% too narrow, by our tests."], "values": {"r²SCAN_gap_without_the_coupling_eV": 3.39, "r²SCAN_gap_with_the_coupling_eV": 3.39, "valence_top_at": "zone-boundary point k = (0.5, 0, 0)", "conduction_bottom_at": "Γ", "valence_spin_splitting_meV": 0, "valence_spin_splitting_coefficient_α_eV_Å": 0, "conduction_spin_splitting_meV": 0, "conduction_spin_splitting_coefficient_α_eV_Å": 0}, "structure": {"cell": {"a": 4.429, "b": 7.643, "c": 15.886}, "sites": [["K", "4c", 0.2408, 0.25, 0], ["H", "4d", 0.0002, 0.7077, 0.25], ["H", "8e", 0.4145, 0.5697, 0.6765], ["C", "8e", 0.2177, 0.6027, 0.1474], ["C", "8e", 0.4155, 0.5088, 0.2079], ["O", "8e", 0.0079, 0.7058, 0.1746], ["O", "8e", 0.2643, 0.5802, 0.0711]], "relaxed_in": "r²SCAN+rVV10", "starting_structure": "a measured one from the Crystallography Open Database"}, "ground_state": {"method": "r²SCAN+rVV10", "program": "dft", "energy_above_hull_meV_per_atom": 183, "magnetic_order": "none"}, "notes_on_the_results": {"notes": ["Without the coupling, neither edge is a threefold level that lies clear of the other bands, so no split-off energy is given."]}, "run_times": {"this_property": ["r²SCAN single point (48 atoms, 16 k-points): 27 s on 4 vCPUs (AMD EPYC).", "r²SCAN single point (48 atoms, 80 k-points): 20 s on 16 vCPUs (AMD EPYC).", "r²SCAN single point with band energies, 2 runs (48 atoms, 16 k-points): 8 s (bands at 8 k-points) and 16 s (bands at 31 k-points) on 16 vCPUs (AMD EPYC).", "r²SCAN+SOC single point with band energies (48 atoms, 16 k-points, with a search for the band edges over many further k-points): 31 s on 16 vCPUs (AMD EPYC).", "Together these used 22 vCPU-minutes."]}}